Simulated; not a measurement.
{"formula": "Sr2InGa3", "space_group": "Fmmm", "property": "Bader charges", "method": {"name": "r²SCAN, with Bader's analysis of the density", "program": "our DFT code", "known_error": "In our tests on over 100 crystals, our DFT code's and VASP's mean charges of an element differed by 0.01 e in the median, and by about 0.3 e at most, in perchlorates, where our DFT code's match a calculation with all the electrons."}, "notes": ["A Bader charge is not an oxidation state: in a salt it's usually smaller, and in an alloy it also counts how the atoms share the space.", "Our own script averages the atoms' charges, and gives any maximum of the density on a bond between two like atoms of a non-metal or metalloid to those atoms.", "Electrons between the atoms, as in an electride, count as an atom's unless the density has a maximum there."], "values": {"mean_charges_e": {"Sr": 1.39, "In": -0.71, "Ga": -0.69}, "mean_basin_volumes_Å3": {"Sr": 21.5, "In": 34.6, "Ga": 29.1}}, "structure": {"cell": {"a": 8.885, "b": 9.63, "c": 15.421}, "sites": [["Sr", "8f", 0.25, 0.25, 0.25], ["Sr", "8h", 0, 0.2503, 0], ["In", "8i", 0, 0, 0.1666], ["Ga", "8i", 0, 0, 0.3389], ["Ga", "16n", 0.2417, 0, 0.4196]], "relaxed_in": "r²SCAN", "starting_structure": "a calculated one from the Alexandria database"}, "ground_state": {"method": "r²SCAN", "program": "our DFT code", "energy_above_hull_meV_per_atom": 37, "magnetic_order": "none"}, "run_times": {"this_property": ["Our DFT code, r²SCAN single point with Bader charges (12 atoms, 288 k-points): 12 s on 16 vCPUs (AMD EPYC)."]}}